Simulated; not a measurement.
{"formula": "Li7O2Br3", "space_group": "I4/mmm", "property": "band gap", "method": {"name": "HSE06, without phonons or spin–orbit coupling, but for the values that name the coupling", "program": "dft"}, "notes": ["Coordinates of k are in the reciprocal axes of the conventional cell."], "structure": {"cell": {"a": 3.931, "c": 21.619}, "sites": [["Li", "2a", 0, 0, 0], ["Li", "4e", 0, 0, 0.1785], ["Li", "8g", 0, 0.5, 0.0923], ["O", "4e", 0, 0, 0.0912], ["Br", "2b", 0, 0, 0.5], ["Br", "4e", 0, 0, 0.3119]], "relaxed_in": "r²SCAN", "starting_structure": "a calculated one from the Materials Project"}, "values": {"band_gap_eV": 5.93, "gap_type": "indirect", "valence_top_at": "zone-boundary point k = (0.5, 0, 0.5)", "conduction_bottom_at": "Γ", "least_direct_gap_eV": 6.23, "least_direct_gap_at": "Γ", "band_gap_with_spin_orbit_eV": 5.93}, "ground_state": {"method": "r²SCAN", "program": "dft", "energy_above_hull_meV_per_atom": 23, "band_gap_eV": 5.28, "magnetic_order": "none"}, "notes_on_the_results": {"notes": ["Spin–orbit coupling doesn't change the gap in r²SCAN on this structure, and so is taken not to change HSE06's."], "on_the_method": {"known_error": "In our tests on crystals other than halides to which it gave 4 to 6 eV, HSE06 missed 14 measured band gaps by 0.4 eV on average, nearly always too narrow, and 28 edges of absorption by as much, either way."}}, "run_times": {"this_property": ["HSE06 single point with band energies (12 atoms, 49 k-points, bands at 6 k-points): 13 s on 16 vCPUs (AMD EPYC).", "r²SCAN+SOC single point with band energies (12 atoms, 64 k-points, with a search for the band edges over many further k-points): 7 s on 16 vCPUs (AMD EPYC).", "Together these used 5.3 vCPU-minutes.", "Of these, the runs added for a study of the band edges with spin–orbit coupling (methods run: r²SCAN+SOC) used 1.9 vCPU-minutes.", "A calculation may also rest on runs that weren't added for it."]}}